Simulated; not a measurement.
{"formula": "ZrSnCl6", "space_group": "P-31c", "property": "spin–orbit splittings at the band edges", "method": {"name": "r²SCAN with spin–orbit coupling", "program": "dft", "known_error": "In our tests on 11 semiconductors with no atom heavier than tellurium, r²SCAN's split-off energies were typically 5% under the measured ones (in Carrier and Wei, arXiv:cond-mat/0403409), while its gaps are usually too narrow, and its spin splittings have had only one test against measurement (Sakano et al., arXiv:1205.3005)."}, "notes": ["The bands, and so the gap, were made self-consistent with spin–orbit coupling, with no atom moved.", "The crystal has an inversion, which with time reversal keeps every level twofold, so no band's spins are split.", "Coordinates of k are in the reciprocal axes of the conventional cell.", "The remaining notes are on the crystal's structure and ground state.", "The gap of a halide in r²SCAN+rVV10 is typically 25 to 35% too narrow, by our tests."], "caution": "The crystal's structure or ground state is in some doubt; see the notes after the results.", "values": {"r²SCAN_gap_without_the_coupling_eV": 2.89, "r²SCAN_gap_with_the_coupling_eV": 2.86, "valence_top_at": "near k = (0.67, −0.33, 0.37)", "conduction_bottom_at": "near k = (0.17, 0.17, 0.33)", "valence_spin_splitting_meV": 0, "valence_spin_splitting_coefficient_α_eV_Å": 0, "conduction_spin_splitting_meV": 0, "conduction_spin_splitting_coefficient_α_eV_Å": 0}, "structure": {"cell": {"a": 6.874, "c": 11.442}, "sites": [["Zr", "2c", "1/3", "2/3", 0.25], ["Sn", "2a", 0, 0, 0.25], ["Cl", "12i", 0.0396, 0.3695, 0.1256]], "relaxed_in": "r²SCAN+rVV10", "starting_structure": "a guess, made by putting other elements into another crystal's structure, and relaxing or resizing it with learned potentials"}, "ground_state": {"method": "r²SCAN+rVV10", "program": "dft", "energy_above_hull_meV_per_atom": 9, "magnetic_order": "none"}, "notes_on_the_results": {"notes": ["Without the coupling, neither edge is a threefold level that lies clear of the other bands, so no split-off energy is given.", "The remaining notes are on the crystal's structure and ground state.", "Learned potentials relaxed some other structures of this formula and put them higher, and DFT didn't calculate them, so one may still be lower."]}, "run_times": {"this_property": ["r²SCAN single point, 2 runs (16 atoms): 10 s (32 k-points) and 24 s (144 k-points) on 4 vCPUs (Intel Xeon).", "r²SCAN single point with band energies, 2 runs (16 atoms, 32 k-points): 6 s (bands at 37 k-points) and 7 s (bands at 26 k-points) on 16 vCPUs.", "r²SCAN single point with band energies (16 atoms, 32 k-points, bands at 6 k-points): 11 s on 4 vCPUs (Intel Xeon).", "r²SCAN+SOC single point with band energies (16 atoms, 32 k-points, with a search for the band edges over many further k-points): 19 s on 16 vCPUs (Intel Xeon).", "Together these used 12 vCPU-minutes."]}}